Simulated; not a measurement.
{"formula": "EuAgMo2O8", "space_group": "I-4", "property": "band gap", "method": {"name": "HSE06, without phonons or spin–orbit coupling", "program": "dft", "known_error": "We have no test on trivalent europium, whose empty 4f level may set the gap, and in our tests on three chalcogenides of divalent europium, whose gaps start from 4f levels, HSE06 was 1 to 1.5 eV narrower than the measured gap."}, "notes": ["HSE06's band edges were sought on its k-mesh, at points where the ground state's bands lie at or near their edges, and where its own levels pointed to a narrower gap. So a place that symmetry doesn't fix is usually taken from those bands, and is only rough.", "HSE06 with spin–orbit coupling isn't set up here for magnets.", "Spin–orbit coupling, which is left out, splits a partly filled f shell, and may change this gap markedly.", "Coordinates of k are in the reciprocal axes of the conventional cell.", "The remaining notes are on the crystal's structure and ground state.", "r²SCAN puts Eu's filled 4f levels too high, which narrows the gap of a compound of divalent Eu or closes it, and its volume can be 5% too small. It also binds trivalent Eu too weakly, by about 0.6 eV for each Eu atom beyond its usual error, in our test against measurement.", "r²SCAN can choose the wrong magnetic order, or give one to a crystal that really has none."], "caution": "The crystal's structure or ground state is in some doubt; see the notes after the results.", "structure": {"cell": {"a": 5.272, "c": 11.392}, "sites": [["Ag", "2a", 0, 0, 0], ["Eu", "2c", 0, 0.5, 0.25], ["Mo", "2b", 0, 0, 0.5], ["Mo", "2d", 0, 0.5, 0.75], ["O", "8g", 0.1449, 0.238, 0.4118], ["O", "8g", 0.1573, 0.7394, 0.8326]], "relaxed_in": "r²SCAN", "starting_structure": "a guess, made by putting other elements into another crystal's structure, and relaxing or resizing it with learned potentials"}, "values": {"band_gap_eV": 1.96, "gap_type": "direct", "valence_top_at": "near k = (0.1, 0, 0.96)", "conduction_bottom_at": "near k = (0.1, 0, 0.96)", "least_direct_gap_eV": 1.96, "band_gap_with_spin_orbit_eV": null}, "ground_state": {"method": "r²SCAN", "program": "dft", "energy_above_hull_meV_per_atom": 0, "band_gap_eV": 0.11, "magnetic_order": "ferromagnetic"}, "notes_on_the_results": {"notes": ["Both edges belong to the majority spin.", "The conduction bands are as low at the zone-boundary point k = (0, 0, 1), to within 0.01 eV.", "The remaining notes are on the crystal's structure and ground state.", "Its Eu has a moment of about 6 μB, which marks it as trivalent, or nearly so. The real trivalent ion has no moment in its ground state, since its orbital moment, which is left out here, cancels its spin. r²SCAN also puts its one empty majority-spin 4f level at or just above the Fermi level, which closes any real gap or makes it far too narrow."]}, "run_times": {"this_property": ["HSE06 single point with band energies (12 atoms, 4×4×4 k-mesh, bands at 2 k-points, spin-polarised): 62 s on 16 vCPUs (Intel Xeon)."]}}